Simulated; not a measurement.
{"formula": "ErHPo", "space_group": "P-6m2", "property": "effective masses", "method": {"name": "r²SCAN without spin–orbit coupling or phonons, as the bare bands' conductivity masses, averaged over each edge's carriers at 300 K", "program": "Our DFT code and BoltzTraP2 26.3.1", "known_error": "Without spin–orbit coupling, masses in compounds of Tl, Pb, Bi, Po or At can be far off, and in our tests on two lead chalcogenides were about four times the measured ones or more."}, "notes": ["A carrier's mass is the harmonic mean over directions.", "The distance to the next band is the least at one k-point, among the states within 0.1 eV of the edge.", "Spin–orbit coupling on its heavy atoms can change the masses markedly.", "Real 4f levels, which are left out, can lie within the gap, and then take the place of a band edge.", "Coordinates of k are in the reciprocal axes of the conventional cell.", "The remaining notes are on the crystal's structure and ground state.", "Nearly all the compounds of Po from which the hull is built are copies of like elements' compounds, so a missing competing phase is likelier than usual.", "Er is calculated as trivalent, with its 4f electrons held in the core, so their moment and levels are left out. Its PAW file is pslibrary's, regenerated with an added f projector that was set by agreement with VASP.", "Without spin–orbit coupling, the gap in r²SCAN of a compound of Pb, Bi or Po can be far wider than the real one, as it is in PbTe and Bi₂Te₃.", "With spin–orbit coupling a gap in r²SCAN is usually too narrow, so it needn't be nearer the real one than the gap without.", "The ground state's values with spin–orbit coupling are our DFT code's without it, plus the changes that VASP finds in r²SCAN, since our DFT code can't add it with our PAW files that hold 4f electrons in the core."], "caution": "The crystal's structure or ground state is in some doubt; see the notes after the results.", "values": {"electron_mass_mₑ": 0.36, "electron_masses_by_direction_mₑ": {"in the ab plane": 0.43, "along c": 0.26}, "electron_density_of_states_mass_mₑ": 1.2, "effective_density_of_conduction_states_at_300_K_per_cm3": 3.4e+19, "conduction_bottom_at": "near k = (0.31, 0, 0)", "distance_to_the_next_conduction_band_eV": 0.0, "hole_mass_mₑ": 0.26, "hole_masses_by_direction_mₑ": {"in the ab plane": 0.19, "along c": 1.0}, "hole_density_of_states_mass_mₑ": 0.3, "effective_density_of_valence_states_at_300_K_per_cm3": 4e+18, "valence_top_at": "A", "distance_to_the_next_valence_band_eV": 0.11}, "structure": {"cell": {"a": 4.02, "c": 4.311}, "sites": [["Er", "1a", 0, 0, 0], ["H", "1c", "1/3", "2/3", 0], ["Po", "1f", "2/3", "1/3", 0.5]], "relaxed_in": "r²SCAN", "starting_structure": "a calculated one, made by putting other elements into a structure from the Materials Project or the Crystallography Open Database, with its cell estimated from like compounds, by learned potentials and a fit to DFT's volumes"}, "ground_state": {"method": "r²SCAN", "program": "our DFT code", "energy_above_hull_meV_per_atom": 0, "magnetic_order_without_4f_moments": "none"}, "repeats": [{"of": "a calculation of effective masses", "report": ["Carrier masses, on the structure that our DFT code relaxed, by BoltzTraP2 on VASP's bands in r²SCAN without spin–orbit coupling, whose gap is 1.83 eV. They are averaged over the carriers in all of a band edge's valleys at 300 K, with one relaxation time. Below, k is in the reciprocal axes of the conventional cell.", "Electrons, whose edge lies at a point near k = (0.31, 0, 0): 0.44 mₑ in the ab plane and 0.26 along c, with a harmonic mean of 0.36. Their density-of-states mass, with all bands and valleys, is 1.21 mₑ. At the edge's own wavevector, the next band lies 1.47 eV higher. Among the states within 0.1 eV of the edge, that vertical distance falls to zero.", "Holes, whose edge lies at A: 0.19 mₑ in the ab plane and 1.00 along c, with a harmonic mean of 0.26. Their density-of-states mass, with all bands and valleys, is 0.29 mₑ. At the edge's own wavevector, the next band lies 0.18 eV lower. Among the states within 0.1 eV of the edge, that vertical distance falls to about 0.12 eV.", "Each run chooses its own uniform k-mesh, which here has 1,000 points, so part of any difference from another run may be the mesh's.", "The f projector that our DFT code uses for Er was set by agreement with VASP, so the two codes aren't wholly independent here."], "run_times": {"this_calculation": ["BoltzTraP2, band interpolation and Boltzmann transport (3 atoms, 5 bands, 514 irreducible k-points): 60 s on 4 vCPUs (AMD EPYC)."]}}], "notes_on_the_results": {"notes": ["The remaining notes are on the crystal's structure and ground state.", "The ground state's band edges weren't searched for again with spin–orbit coupling, so its gap with that may be too wide."]}, "run_times": {"this_property": ["Our DFT code, r²SCAN single point with band energies, 6 runs (3 atoms, 6×6×6 k-mesh): from 4 s (bands at 3 k-points) to 20 s (bands at 320 k-points) on 4 vCPUs (Intel Xeon), summing to 80 s.", "BoltzTraP2, band interpolation and Boltzmann transport (3 atoms, 5 bands, 514 irreducible k-points): 57 s on 4 vCPUs (AMD EPYC).", "Together these used 9.1 vCPU-minutes."]}}